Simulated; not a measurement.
{"formula": "MnFe3Al4", "space_group": "P4/mmm", "property": "plasma frequency and Fermi velocity", "method": {"name": "r²SCAN", "program": "The DFT code and BoltzTraP2 26.3.1", "known_error": "In our tests on 28 metals, its plasma frequencies missed the measured ones by 13% in the median and were mostly too high, most of all in the magnets Fe and FeSn, at 1.7 and 2.6 times the measured."}, "notes": ["BoltzTraP2 interpolated the bands from 200 irreducible k-points. The sums over the Fermi surface are at 300 K, without spin–orbit coupling. The plasma frequency is Drude's, unscreened. All electrons are taken to have one mean free path λ, which isn't calculated. Correlations that make electrons heavier are left out.", "These are the figures of the magnetic order that is given, and can change much with that order.", "The remaining notes are on the crystal's structure and ground state.", "r²SCAN puts the magnetic metals Cr, Fe and Co too low in energy beside many of their compounds, so one that has been made can seem unstable, most of all where that element is among its competing phases.", "r²SCAN can give a metal moments that are too large, or that the real one lacks, and can choose the wrong order."], "caution": "The crystal's structure or ground state is in some doubt; see the notes after the results.", "structure": {"cell": {"a": 2.65, "c": 14.861}, "sites": [["Mn", "1a", 0, 0, 0], ["Fe", "1b", 0, 0, 0.5], ["Fe", "2g", 0, 0, 0.2514], ["Al", "2h", 0.5, 0.5, 0.1265], ["Al", "2h", 0.5, 0.5, 0.3753]], "relaxed_in": "r²SCAN", "starting_structure": "a calculated one from the Alexandria database"}, "values": {"plasma_frequency_eV": 2.97, "rms_fermi_velocity_1e5_m_per_s": 3.34, "resistivity_times_mean_free_path_1e-16_ohm_m2": 19.7, "lowest_plasma_frequency_eV": 2.73, "highest_plasma_frequency_eV": 3.08, "resistivity_times_mean_free_path_along_best_axis_1e-16_ohm_m2": 17.7, "resistivity_times_mean_free_path_along_worst_axis_1e-16_ohm_m2": 25.5, "spin_polarisation_of_current_percent": -7}, "ground_state": {"method": "r²SCAN", "program": "dft", "energy_above_hull_meV_per_atom": 13, "magnetic_order": "ferrimagnetic"}, "notes_on_the_results": {"notes": ["The plasma frequency is 3.08 eV in the ab plane and 2.73 along c, with a root mean square of 2.97.", "The resistivity times λ is 17.7 × 10⁻¹⁶ Ω m² in the ab plane and 25.5 along c, with a harmonic mean of 19.7.", "The mean plasma frequency is 2.03 eV for the majority spin and 2.17 eV for the minority spin, which add in squares. In these sums the two spins have 0.17 and 0.23 states per eV and atom, with root-mean-square velocities of 3.51 and 3.21 × 10⁵ m/s. With one relaxation time, the current's spin polarisation is 7%, in favour of the minority spin.", "The remaining notes are on the crystal's structure and ground state.", "The crystal's relaxation moved far from the starting structure."]}, "run_times": {"this_property": ["r²SCAN single point with band energies, 3 runs (8 atoms, 900 k-points, spin-polarised): from 8 s (bands at 84 k-points) to 16 s (bands at 320 k-points) on 16 vCPUs (AMD EPYC), summing to 33 s.", "BoltzTraP2, band interpolation and Boltzmann transport, 2 runs (8 atoms, 11 bands): 4 s (84 irreducible k-points) and 4 s (200 irreducible k-points) on 4 vCPUs (Intel Xeon).", "Together these used 9.3 vCPU-minutes."]}}